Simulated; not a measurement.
{"formula": "ZrRh2Ag", "space_group": "P4/mmm", "property": "orbital make-up of the electronic states", "method": {"name": "r²SCAN, with Löwdin's projections of the states", "program": "our DFT code", "known_error": "In our tests on 61 crystals, our DFT code and VASP agreed within 0.05 eV on a centre and 1 point on a share nine times in ten, but another choice of orbitals often changes a share by 10 to 60% of itself, and typically moves a centre by 0.1 eV, or by 0.3 for an early metal's d and 0.7 for a metal's p."}, "notes": ["Our DFT code projects the states on free atoms' orbitals, made orthogonal by Löwdin's method, and our own script averages over energy, so counts and shares are approximate.", "A shell's centre is the mean energy of the middle 80% of its filled states, over all its element's atoms, and its marks are the means around their 10% and 90% points. Its count includes its share of the bonds, so a formally empty shell has one too.", "Energies are from the Fermi level, and states are counted down to −12 eV, or −17 for Zr 4d. A shell may have gaps between its marks, so its centre is a mean and needn't be a level. Weight in a distant band can pull a mark far out, and the centre too.", "Densities of states are of both spins, and are converged to about 5%, except beside narrow peaks and in dips. Those at the Fermi level are averaged over about 0.1 eV, so beside a steep edge they take in its tail.", "The rest of the states lies in shells that aren't named, such as most elements' outer s, or in no orbital, as between the atoms. Most metals' empty p shells aren't projected on, so their neighbours' counts and shares take in part of that weight."], "structure": {"cell": {"a": 4.133, "c": 3.737}, "sites": [["Zr", "1a", 0, 0, 0], ["Rh", "2e", 0, 0.5, 0.5], ["Ag", "1c", 0.5, 0.5, 0]], "relaxed_in": "r²SCAN", "starting_structure": "a calculated one from the Alexandria database"}, "values": {"filled_shells": {"Zr 4d": {"electrons_per_atom": 2.9, "centre_eV": -2.7, "lower_mark_eV": -5.2, "upper_mark_eV": -0.6}, "Rh 4d": {"electrons_per_atom": 8.4, "centre_eV": -2.05, "lower_mark_eV": -4.3, "upper_mark_eV": -0.5}, "Ag 4d": {"electrons_per_atom": 9.7, "centre_eV": -4.97, "lower_mark_eV": -5.6, "upper_mark_eV": -2.6}}, "states_at_the_fermi_level_per_eV_per_atom": 0.78, "mean_states_per_eV_per_atom_in_ranges_from_the_fermi_level": {"−1.5 to 0 eV": 1.2, "−0.3 to 0 eV": 1.34, "0 to 0.3 eV": 0.41, "0 to 1.5 eV": 0.2}, "shares_at_the_fermi_level_percent": {"Rh 4d": 68, "Zr 4d": 12, "Ag 4d": 7, "the rest": 13}, "states_at_the_fermi_level_per_eV_per_atom_of_its_element": {"Zr 4d": 0.38, "Rh 4d": 1.07, "Ag 4d": 0.22}}, "ground_state": {"method": "r²SCAN", "program": "our DFT code", "energy_above_hull_meV_per_atom": 84, "magnetic_order": "none"}, "notes_on_the_results": {"notes": ["Within 1.5 eV of the Fermi level the density of states, per eV and atom and averaged over about 0.1 eV, is highest (1.53) at the lower end of that range. Within 1.5 eV of the Fermi level it is lowest (0.083) at +1.00 eV."]}, "run_times": {"this_property": ["Our DFT code, r²SCAN single point with density of states (4 atoms, 810 k-points, 4,608-point k-mesh for the density of states): 21 s on 4 vCPUs (AMD EPYC)."]}}